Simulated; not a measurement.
{"formula": "Na2AgPtO4", "space_group": "P2/m", "property": "Bader charges", "method": {"name": "r²SCAN, with Bader's analysis of the density", "program": "our DFT code", "known_error": "In our tests on over 100 crystals, our DFT code's and VASP's mean charges of an element differed by 0.01 e in the median, and by about 0.3 e at most, in perchlorates, where our DFT code's match a calculation with all the electrons."}, "notes": ["Sites are numbered by element in the order of the structure's list, and are given only where an element's atoms differ by 0.05 e or more.", "A Bader charge is not an oxidation state: in a salt it's usually smaller, and in an alloy it also counts how the atoms share the space.", "Our own script averages the atoms' charges, and gives any maximum of the density on a bond between two like atoms of a non-metal or metalloid to those atoms.", "The values leave out spin–orbit coupling.", "The remaining notes are on the crystal's structure and ground state.", "A non-collinear magnetic order, of which none was calculated, may be lower.", "r²SCAN can choose the wrong magnetic order, or give one to a crystal that really has none."], "caution": "The crystal's structure or ground state is in some doubt; see the notes after the results.", "structure": {"cell": {"a": 5.727, "b": 3.12, "c": 6.128, "beta": 117.35}, "sites": [["Na", "1a", 0, 0, 0], ["Na", "1h", 0.5, 0.5, 0.5], ["Ag", "1c", 0, 0, 0.5], ["Pt", "1e", 0.5, 0.5, 0], ["O", "2m", 0.459, 0, 0.1962], ["O", "2n", 0.1091, 0.5, 0.7748]], "relaxed_in": "r²SCAN", "starting_structure": "a calculated one from the Alexandria database"}, "values": {"mean_charges_e": {"Na": 0.87, "Ag": 0.85, "Pt": 1.56, "O": -1.04}, "charges_of_unlike_sites_e": {"O1": -1.06, "O2": -1.02}, "mean_basin_volumes_Å3": {"Na": 8.0, "Ag": 17.0, "Pt": 12.9, "O": 12.8}}, "ground_state": {"method": "r²SCAN", "program": "our DFT code", "energy_above_hull_meV_per_atom": 30, "magnetic_order": "antiferromagnetic"}, "notes_on_the_results": {"notes": ["The remaining notes are on the crystal's structure and ground state.", "In its magnetic order, a distortion shifts atoms by up to 0.05 Å, which is averaged out in the structure that is given.", "Without a U, the gap in r²SCAN of a compound with moments on an open d shell can be several times too narrow."]}, "run_times": {"this_property": ["Our DFT code, r²SCAN single point with Bader charges (32 atoms, 256 k-points, spin-polarised): 3.6 min on 16 vCPUs (Intel Xeon)."]}}